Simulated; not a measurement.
{"formula": "SrCu3Zr4O12", "space_group": "Im-3", "property": "magnetic ordering temperature, exchange couplings and magnons", "method": {"name": "r²SCAN+U (U = 3 eV on Cu) fit to collinear orders' energies, with a classical Monte Carlo", "program": "The DFT code and UppASD 6.0.2", "known_error": "Our tests had too few crystals with such spins to give its error."}, "notes": ["The couplings are from the energies of collinear orders, with the relaxed crystal held. 12 runs were made, in cells of up to 40 atoms. The k-meshes have 18 to 32 points.", "The magnons are from linear spin-wave theory without anisotropy.", "Without a U, this fit gave KCuF₃ five times its measured temperature, so with spins on Cu its temperatures may be far too high.", "The Curie–Weiss temperature is much rougher than an ordering temperature, and can have the wrong sign where couplings compete.", "A coupling's neighbours are the number of such pairs that an atom of its first site has, on average.", "With the same couplings, quantum spins S would have mean-field and Curie–Weiss temperatures (S + 1)/S times as large as these classical ones.", "With a U the couplings and magnons may still be too strong. Classical spins order too low, which can hide that in the temperature.", "The remaining notes are on the crystal's structure and ground state.", "In our tests on ten oxides and oxychlorides of divalent Cu, the gap in r²SCAN with a U missed measured ones by 0.4 eV on average, and was from 1.0 too narrow to 0.4 too wide.", "r²SCAN+U can choose the wrong magnetic order, or give one to a crystal that really has none."], "structure": {"cell": {"a": 7.806}, "sites": [["Sr", "2a", 0, 0, 0], ["Cu", "6b", 0, 0.5, 0.5], ["Zr", "8c", 0.25, 0.25, 0.25], ["O", "24g", 0, 0.1693, 0.3096]], "relaxed_in": "r²SCAN+U (U = 3 eV on Cu)", "starting_structure": "a calculated one from the Alexandria database"}, "values": {"neel_temperature_K": 11, "mean_field_temperature_K": 14, "curie_weiss_temperature_K": -6.4, "model_keeps_the_order": true, "magnon_bandwidth_meV": 11, "fastest_magnon_speed_km_per_s": 3.2, "mean_spins_with_what_they_induce_μB": {"Cu": 1.0}, "chief_couplings": [{"pair": "Cu–Cu", "distance_Å": 3.9, "neighbours": 4, "spins": "opposed", "J_meV": 0.09}, {"pair": "Cu–Cu", "distance_Å": 5.52, "neighbours": 8, "spins": "parallel", "J_meV": 0.25}, {"pair": "Cu–Cu", "distance_Å": 6.76, "neighbours": 8, "spins": "opposed", "J_meV": -0.37}, {"pair": "Cu–Cu", "distance_Å": 7.81, "neighbours": 2, "spins": "parallel", "J_meV": -0.47}, {"pair": "Cu–Cu", "distance_Å": 7.81, "neighbours": 4, "spins": "parallel", "J_meV": -0.02}]}, "ground_state": {"method": "r²SCAN+U", "program": "dft", "energy_above_hull_meV_per_atom": 58, "magnetic_order": "antiferromagnetic"}, "notes_on_the_results": {"notes": ["They are fitted to E = −Σ J e·e over pairs of unit vectors, so a positive J favours parallel spins. There are 6 couplings, out to 7.8 Å, which take in those of longer bonds. The fit misses the energies by 0.01 meV per spin, where those energies span 4.2 meV per spin.", "All of one atom's couplings add up to: Cu +3.57 meV. In such a sum each counts as positive where it favours this order. In the model, parallel spins lie 2.6 meV per spin above this order, with the structure held.", "In the model this order is stable against every small turn, so no spiral, canting or other order lies lower."]}, "run_times": {"this_property": ["r²SCAN+U single point, 4 runs (spin-polarised): from 14 s (20 atoms, 32 k-points) to 23 s (40 atoms, 3×3×3 k-mesh) on 4 vCPUs (AMD EPYC), summing to 77 s.", "r²SCAN+U single point, 8 runs (40 atoms, spin-polarised): from 13 s to 24 s (both of those: 18 k-points) on 16 vCPUs (AMD EPYC), summing to 2.3 min.", "UppASD, classical Heisenberg Monte Carlo temperature scan with the model's ground state and spin waves (6 spins and 78 couplings per cell, supercells of some thousands of spins): 19 s on 16 vCPUs (AMD EPYC).", "Together these used 47 vCPU-minutes."]}}